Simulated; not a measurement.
{"formula": "Rb3LaSb2O8", "space_group": "P-3m1", "property": "relaxed structure and formation energy", "method": {"name": "r²SCAN", "program": "dft", "known_error": "On oxides and halides in our tests, it missed measured formation enthalpies by 0.07 eV per atom and volumes by 1% on average. Its competing phases and elements may have used any of our builds. Put on one zero, their energies agreed within 0.13 meV per atom in nine of ten, but about one magnetic run in fifty ended in another state."}, "notes": ["A learned potential took the relaxation's first steps, and DFT finished it. No distortion of lower symmetry was looked for, except any that an order of spins or orbitals brings, so the crystal may be unstable against one.", "The values with spin–orbit coupling rest on a further run, with no atom moved. All the others leave it out.", "The hull is built from a list of measured and predicted phases of these elements, in the same method. Most of those were relaxed by a learned potential and then loosely by DFT, which in a few left the potential's cell as it was.", "A label such as Rb1 counts that element's sites, in the structure's order.", "The formation energy is relative to bcc Rb, double hcp La, rhombohedral Sb and O₂ molecules.", "Our list of phases has no other structure of this formula, so none was compared.", "The gap in r²SCAN is typically 20 to 30% too narrow, by our tests."], "values": {"formation_energy_eV_per_atom": -2.036, "energy_above_hull_meV_per_atom": 59, "cohesive_energy_eV_per_atom": 4.46, "band_gap_eV": 3.55, "gap_is_direct": false, "least_direct_gap_eV": 3.58, "density_g_per_cm3": 4.62, "volume_Å3_per_atom": 19.69, "magnetic_order": "none", "formation_energy_with_spin_orbit_eV_per_atom": -2.032, "band_gap_with_spin_orbit_eV": 3.55, "least_direct_gap_with_spin_orbit_eV": 3.55, "dimensions_of_bonding": 3, "is_polar": false, "nearest_neighbours_Å": {"Sb–O": 1.84, "La–O": 2.39, "Rb–O": 2.6}, "neighbours": {"Rb1": "12 O (6 at 3.20 and 6 at 3.64 Å)", "Rb2": "10 O (1 at 2.60, 6 at 3.15 and 3 at 3.29 Å)", "La": "6 O at 2.39 Å [LaO₆ octahedron]", "Sb": "4 O (1 at 1.84 and 3 at 1.90 Å) [SbO₄ tetrahedron, angles 104 to 114°]", "O1": "1 Sb at 1.84 Å and 4 Rb (1 at 2.60 and 3 at 3.64 Å)", "O2": "1 Sb at 1.90 Å, 1 La at 2.39 Å and 4 Rb (2 at 3.15, 1 at 3.20 and 1 at 3.29 Å)"}, "shortest_distances_of_other_pairs_Å": {"Rb–Sb": 3.58, "Rb–La": 3.88}, "lowest_mixture_of_other_formulas": [{"formula": "Rb3SbO4", "space_group": "Pnma", "share_of_atoms": 0.381, "formation_energy_eV_per_atom": -1.695, "structure_is_from": "Alexandria"}, {"formula": "RbSbO3", "space_group": "R-3", "share_of_atoms": 0.357, "formation_energy_eV_per_atom": -1.742, "structure_is_by_analogy": true}, {"formula": "La3SbO7", "space_group": "Cmcm", "share_of_atoms": 0.262, "formation_energy_eV_per_atom": -3.158, "structure_is_from": "the Materials Project"}], "energy_above_that_mixture_meV_per_atom": 59}, "structure": {"cell": {"a": 6.299, "c": 8.021}, "sites": [["Rb", "1a", 0, 0, 0], ["Rb", "2d", "1/3", "2/3", 0.3304], ["La", "1b", 0, 0, 0.5], ["Sb", "2d", "1/3", "2/3", 0.7762], ["O", "2d", "1/3", "2/3", 1.0057], ["O", "6i", 0.1749, 0.8251, 0.6793]], "relaxed_in": "r²SCAN", "before_relaxation": {"source": "a calculated one from the Alexandria database", "space_group": "P-3m1", "cell": {"a": 6.388, "c": 8.169}, "sites": [["Rb", "1a", 0, 0, 0], ["Rb", "2d", "1/3", "2/3", 0.3204], ["La", "1b", 0, 0, 0.5], ["Sb", "2d", "1/3", "2/3", 0.7688], ["O", "2d", "1/3", "2/3", 0.9975], ["O", "6i", 0.174, 0.826, 0.6748]]}}, "notes_on_the_results": {"notes": ["Through its 6 O, La shares corners with 6 Sb. Through its 4 O, Sb shares corners with 3 La. That count leaves out Rb.", "No moments survive from a start with parallel spins.", "The band gap is indirect, from K to Γ. The least direct gap lies at Γ."]}, "run_times": {"relaxation_and_ground_state": ["The learned potential PET-MAD, first guess at the structure, which DFT may not use (14 atoms): 7 s on 4 vCPUs (AMD EPYC).", "r²SCAN single point, 3 runs (14 atoms): from 9 s (36 k-points) to 17 s (144 k-points) on 4 vCPUs (Intel Xeon), summing to 40 s.", "r²SCAN relaxation (14 atoms, 36 k-points, 5 steps): 14 s on 4 vCPUs (Intel Xeon).", "r²SCAN single point with band energies, 2 runs (14 atoms, 36 k-points): 20 s (bands at 8 k-points) and 26 s (bands at 47 k-points) on 4 vCPUs (Intel Xeon).", "r²SCAN+SOC single point with band energies (14 atoms, 36 k-points, bands at 9 k-points): 14 s on 16 vCPUs (Intel Xeon).", "Together these used 11 vCPU-minutes."]}}